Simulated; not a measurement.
{"formula": "Eu3TcO6", "space_group": "R-3", "property": "orbital make-up of the electronic states", "method": {"name": "r²SCAN, with Löwdin's projections of the states", "program": "our DFT code", "known_error": "In our tests on 61 crystals, our DFT code and VASP agreed within 0.05 eV on a centre and 1 point on a share nine times in ten, but another choice of orbitals often changes a share by 10 to 60% of itself, and typically moves a centre by 0.1 eV, or by 0.3 for an early metal's d and 0.7 for a metal's p."}, "notes": ["Our DFT code projects the states on free atoms' orbitals, made orthogonal by Löwdin's method, and our own script averages over energy, so counts and shares are approximate.", "A shell's centre is the mean energy of the middle 80% of its filled states, over all its element's atoms, and its marks are the means around their 10% and 90% points. Its count includes its share of the bonds, so a formally empty shell has one too.", "What a shell has below the lowest energy that is counted, as in the 2s bands of N, O and F, is left out, so its count can be short.", "Energies are from the Fermi level, and states are counted down to −12 eV. A shell may have gaps between its marks, so its centre is a mean and needn't be a level. Weight in a distant band can pull a mark far out, and the centre too.", "Densities of states are of both spins, and are converged to about 5%, except beside narrow peaks and in dips. Those at the Fermi level are averaged over about 0.1 eV, so beside a steep edge they take in its tail.", "The rest of the states lies in shells that aren't named, such as most elements' outer s, or in no orbital, as between the atoms. Most metals' empty p shells aren't projected on, so their neighbours' counts and shares take in part of that weight.", "The d shell of Eu is wide enough to take in part of the neighbours' states, so its weight in the filled states and at the Fermi level can be too high.", "These states are calculated without spin–orbit coupling, which would split Eu 4f.", "The remaining notes are on the crystal's structure and ground state.", "r²SCAN can make the volume of a compound of divalent Eu 5% too small. It also binds trivalent Eu too weakly, by about 0.6 eV for each Eu atom beyond its usual error, in our test against measurement.", "r²SCAN can give a metal moments that are too large, or that the real one lacks, and can choose the wrong order."], "caution": "The crystal's structure or ground state is in some doubt; see the notes after the results.", "structure": {"cell": {"a": 9.671, "c": 11.073}, "sites": [["Eu", "18f", 0.0421, 0.2678, 0.2026], ["Tc", "3a", 0, 0, 0], ["Tc", "3b", 0, 0, 0.5], ["O", "18f", 0.0276, 0.1804, 0.8921], ["O", "18f", 0.0301, 0.1952, 0.4049]], "relaxed_in": "r²SCAN", "starting_structure": "a guess, made by putting other elements into another crystal's structure, and relaxing or resizing it with learned potentials"}, "values": {"filled_shells": {"Eu 5d": {"electrons_per_atom": 1.1, "centre_eV": -4.32, "lower_mark_eV": -5.9, "upper_mark_eV": -2.3}, "Eu 4f": {"electrons_per_atom": 6.5, "centre_eV": -0.91, "lower_mark_eV": -1.6, "upper_mark_eV": -0.4}, "Tc 4d": {"electrons_per_atom": 4.7, "centre_eV": -4.06, "lower_mark_eV": -6.2, "upper_mark_eV": -0.8}, "O 2p": {"electrons_per_atom": 4.8, "centre_eV": -3.98, "lower_mark_eV": -5.8, "upper_mark_eV": -2.5}}, "states_at_the_fermi_level_per_eV_per_atom": 1.09, "mean_states_per_eV_per_atom_in_ranges_from_the_fermi_level": {"−1.5 to 0 eV": 1.44, "−0.3 to 0 eV": 0.35, "0 to 0.3 eV": 0.65, "0 to 1.5 eV": 0.2}, "shares_at_the_fermi_level_percent": {"Eu 4f": 89, "O 2p": 7, "Tc 4d": 3, "Eu 5d": 1, "the rest": 1}, "states_at_the_fermi_level_per_eV_per_atom_of_its_element": {"Eu 5d": 0.038, "Eu 4f": 3.23, "Tc 4d": 0.28, "O 2p": 0.12}}, "ground_state": {"method": "r²SCAN", "program": "our DFT code", "energy_above_hull_meV_per_atom": 0, "magnetic_order": "ferromagnetic", "kind_of_order_is_decided_in_this_method": false}, "notes_on_the_results": {"notes": ["Within 1.5 eV of the Fermi level the density of states, per eV and atom and averaged over about 0.1 eV, is highest (2.98) at −0.70 eV. It stays above half of that from −1.33 to −0.53 eV. Unaveraged, it is under 0.002, as in a gap or a very light band, from about +0.17 to +1.07 eV.", "The remaining notes are on the crystal's structure and ground state.", "Its Eu has a moment of about 6 μB, which marks it as trivalent, or nearly so. The real trivalent ion has no moment in its ground state, since its orbital moment, which is left out here, cancels its spin. r²SCAN also puts its one empty majority-spin 4f level at or just above the Fermi level, which closes any real gap or makes it far too narrow.", "The magnetic order is undecided, since the lowest states are too close to rank with confidence.", "r²SCAN puts europium's filled 4f states too high, which often closes a gap, and then makes its magnetic order unreliable. In that functional the crystal's electrons nearly fill whole bands, so the real one may well be a semiconductor."]}, "run_times": {"this_property": ["Our DFT code, r²SCAN single point with density of states (20 atoms, 6×6×6 k-mesh, 10×10×10 k-mesh for the density of states, spin-polarised): 10 min on 16 vCPUs (Intel Xeon)."]}}